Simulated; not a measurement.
{"formula": "Cs2Sb4O7", "space_group": "P-1", "property": "Mössbauer parameters", "of": {"nucleus": "121Sb"}, "method": {"name": "r²SCAN", "program": "dft", "known_error": "In our tests its isomer shifts missed 16 measured ones by 0.5 mm/s on average, and its quadrupole couplings missed 83 measured ones of various elements, three of them Sb's, by 10% in the median."}, "notes": ["The parameters are for atoms at rest. Velocities are for the γ ray of 37.13 keV. The coupling is eQVzz, for the ground level's tabulated quadrupole moment Q of −543 mb (Stone, IAEA, INDC(NDS)-0833, 2021). A site's number counts its element's sites in the structure's order.", "The isomer shift is against InSb, from the density at the nucleus by a straight line that is fitted to the measured shifts of 16 sites. In our tests that line put InSb itself at +0.47 mm/s, and not at zero. How well it ranks similar crystals hasn't been tested.", "Spin–orbit coupling is left out, which can move the gradients at and beside Sb. In our tests it moved some heavy elements' by next to nothing, and Bi's in Bi₂Se₃ by over half.", "The remaining notes are on the crystal's structure and ground state.", "The gap in r²SCAN is typically 20 to 30% too narrow, by our tests."], "values": {"sites": {"Sb1": {"isomer_shift_mm_per_s": -2.41, "quadrupole_coupling_mm_per_s": 17.24, "Vzz_1e21_V_per_m2": -39.3, "asymmetry": 0.18, "Vzz_axis": "at 35° to its shortest bond (to O)"}, "Sb2": {"isomer_shift_mm_per_s": -2.24, "quadrupole_coupling_mm_per_s": 17.16, "Vzz_1e21_V_per_m2": -39.1, "asymmetry": 0.31, "Vzz_axis": "at 43° to its shortest bond (to O)"}, "Sb3": {"isomer_shift_mm_per_s": -2.12, "quadrupole_coupling_mm_per_s": 16.43, "Vzz_1e21_V_per_m2": -37.5, "asymmetry": 0.16, "Vzz_axis": "at 43° to its shortest bond (to O)"}, "Sb4": {"isomer_shift_mm_per_s": -1.49, "quadrupole_coupling_mm_per_s": 16.41, "Vzz_1e21_V_per_m2": -37.4, "asymmetry": 0.25, "Vzz_axis": "at 42° to its shortest bond (to O)"}}, "mean_isomer_shift_mm_per_s": -2.06}, "structure": {"cell": {"a": 7.269, "b": 8.35, "c": 10.192, "alpha": 102.5, "beta": 93.74, "gamma": 101.68}, "sites": [["Cs", "2i", 0.1832, 0.313, 0.4603], ["Cs", "2i", 0.2282, 0.6893, 0.8436], ["Sb", "2i", 0.0374, 0.8336, 0.2288], ["Sb", "2i", 0.2285, 0.1467, 0.0521], ["Sb", "2i", 0.3304, 0.5768, 0.1627], ["Sb", "2i", 0.4656, 0.0436, 0.6544], ["O", "2i", 0.0271, 0.0633, 0.1537], ["O", "2i", 0.0971, 0.5976, 0.2444], ["O", "2i", 0.0822, 0.2793, 0.9614], ["O", "2i", 0.3, 0.8756, 0.1836], ["O", "2i", 0.3338, 0.0118, 0.457], ["O", "2i", 0.3367, 0.3515, 0.2037], ["O", "2i", 0.496, 0.2927, 0.6722]], "relaxed_in": "r²SCAN", "starting_structure": "a calculated one from the Open Quantum Materials Database"}, "ground_state": {"method": "r²SCAN", "program": "dft", "energy_above_hull_meV_per_atom": 0, "magnetic_order": "none"}, "notes_on_the_results": {"notes": ["By Löwdin's projections, Sb1's valence shell holds 1.60 s and 1.97 p electrons, of which the p orbital along the axis of Vzz holds 0.89 electrons, and the two across it 0.54 each on average; Sb2's valence shell holds 1.60 s and 1.98 p electrons, of which the p orbital along the axis of Vzz holds 0.90 electrons, and the two across it 0.54 each on average; Sb3's valence shell holds 1.58 s and 1.98 p electrons, of which the p orbital along the axis of Vzz holds 0.89 electrons, and the two across it 0.54 each on average. These counts move charge from anions to cations, so they compare only between sites with like neighbours, and to about 0.03 electron. In our tests such counts followed large changes of a gradient, but not always those of about 10%. In a few test crystals an s electron was worth about −19 mm/s of shift, and a p electron +1.", "The remaining notes are on the crystal's structure and ground state.", "An estimate puts this formula's other structure higher. It rests on a stored DFT result in the DFT code's r²SCAN+rVV10, shifted by a fit to the scale of the DFT code's r²SCAN. Only the shift depends on a structure that a learned potential relaxed."]}, "run_times": {"this_property": ["r²SCAN single point with electric field gradients (26 atoms, 72 k-points): 16 s on 16 vCPUs (AMD EPYC).", "r²SCAN single point (26 atoms, 72 k-points): 67 s on 16 vCPUs (Intel Xeon).", "Together these used 22 vCPU-minutes."]}}